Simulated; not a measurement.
{"formula": "K2SiH6", "space_group": "Fm-3m", "property": "relaxed structure and formation energy", "method": {"name": "r²SCAN", "program": "dft", "known_error": "On compounds other than oxides and halides in our tests, it missed measured formation enthalpies by 0.06 eV per atom and volumes by 1.6% on average. Its competing phases and elements may have used any of our builds. Put on one zero, their energies agreed within 0.13 meV per atom in nine of ten, but about one magnetic run in fifty ended in another state."}, "notes": ["A learned potential took the relaxation's first steps, and DFT finished it. No distortion of lower symmetry was looked for, except any that an order of spins or orbitals brings, so the crystal may be unstable against one.", "The hull is built from a list of measured and predicted phases of these elements, in the same method. Most of those were relaxed by a learned potential and then loosely by DFT, which in a few left the potential's cell as it was.", "The formation energy leaves out zero-point energy, which matters with so much hydrogen.", "The formation energy is relative to bcc K, diamond Si and H₂ molecules.", "Our list of phases has no other structure of this formula, so none was compared.", "The gap in r²SCAN is typically 20 to 30% too narrow, by our tests."], "values": {"formation_energy_eV_per_atom": -0.252, "energy_above_hull_meV_per_atom": 0, "cohesive_energy_eV_per_atom": 2.52, "band_gap_eV": 2.53, "gap_is_direct": false, "least_direct_gap_eV": 2.96, "density_g_per_cm3": 1.6, "volume_Å3_per_atom": 12.96, "magnetic_order": "none", "dimensions_of_bonding": 3, "is_polar": false, "nearest_neighbours_Å": {"Si–H": 1.6, "K–H": 2.76}, "neighbours": {"K": "12 H at 2.76 Å [distorted KH₁₂ cuboctahedron]", "Si": "6 H at 1.60 Å [SiH₆ octahedron]", "H": "1 Si at 1.60 Å and 4 K at 2.76 Å"}, "shortest_distances_of_other_pairs_Å": {"K–Si": 3.36, "K–K": 3.88}, "lowest_mixture_of_other_formulas": [{"formula": "KSiH3", "space_group": "Pnma", "share_of_atoms": 0.556, "formation_energy_eV_per_atom": -0.187, "structure_is_from": "the Materials Project"}, {"formula": "KH", "space_group": "Fm-3m", "share_of_atoms": 0.222, "formation_energy_eV_per_atom": -0.292, "structure_is_from": "the Materials Project"}, {"formula": "H2", "share_of_atoms": 0.222}], "energy_above_that_mixture_meV_per_atom": -84}, "structure": {"cell": {"a": 7.755}, "sites": [["K", "8c", 0.25, 0.25, 0.25], ["Si", "4a", 0, 0, 0], ["H", "24e", 0.2068, 0, 0]], "relaxed_in": "r²SCAN", "before_relaxation": {"source": "a calculated one, made by putting other elements into a structure from the Materials Project or the Crystallography Open Database and relaxing it with the learned potential PET-OMat", "space_group": "Fm-3m", "cell": {"a": 7.867}, "sites": [["K", "8c", 0.25, 0.25, 0.25], ["Si", "4a", 0, 0, 0], ["H", "24e", 0.2053, 0, 0]]}}, "notes_on_the_results": {"notes": ["The relaxed crystal is itself among the listed phases, one from Alexandria.", "No moments survive from a start with parallel spins.", "The band gap is indirect, from X to Γ. The least direct gap lies at Γ."]}, "run_times": {"relaxation_and_ground_state": ["The learned potential PET-MAD, first guess at the structure, which DFT may not use (9 atoms): 10 s on 4 vCPUs (Intel Xeon).", "r²SCAN single point, 2 runs (9 atoms): 6 s (7×7×7 k-mesh) and 7 s (5×5×5 k-mesh, spin-polarised) on 4 vCPUs (Intel Xeon).", "r²SCAN relaxation (9 atoms, 5×5×5 k-mesh, 5 steps): 3 s on 4 vCPUs (Intel Xeon 6975P-C).", "r²SCAN single point with band energies, 2 runs (9 atoms, 5×5×5 k-mesh): 4 s (bands at 33 k-points) and 4 s (bands at 6 k-points) on 4 vCPUs (Intel Xeon).", "Together these used 2.3 vCPU-minutes."]}}